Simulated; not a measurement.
{"formula": "LaTaSn", "space_group": "P4/nmm", "property": "optical response and colour of a metal", "method": {"name": "r²SCAN", "program": "dft", "known_error": "In our tests on 21 metals, its reflectance near 633 nm missed the measured one by 4 percentage points in the median, but by 19 to 28 in copper, TiN and AuAl₂, and in an earlier test by 38 in VN."}, "notes": ["The spectrum is that of independent particles, without local fields or spin–orbit coupling. The free electrons' damping isn't calculated, but taken as 0.1 eV. The transitions between bands are smeared by 0.1 eV, and their lifetimes, which would smooth peaks and dips, are left out.", "A reflectance is a flat surface's at normal incidence, and the colour is that of its mirror reflection in daylight. They and ε are means over polarisations. The film is free-standing and has that mean ε, and the sunlight is AM1.5G. The sphere is far smaller than the wavelength, and a value for a range is a mean over photon energy.", "These are the figures of the magnetic order that is given, and can change much with that order. The plasma energy and colour can be far off if the moments are false. r²SCAN misplaces the f levels of La, so the transitions from or to them are unreliable.", "The lowest plasmon is taken as the first energy at which ε₁ rises through zero with an ε₂ under 2, or under 5 if that zero is sharp. The strongest peak of energy loss can lie far higher. Over 8 eV ε₁ often grazes zero, so the plasmon can be many eV wide, and another zero could have counted. Its energy hasn't been tested against measurement.", "The remaining notes are on the crystal's structure and ground state.", "r²SCAN can give a metal moments that are too large, or that the real one lacks, and can choose the wrong order."], "structure": {"origin_choice": 2, "cell": {"a": 4.259, "c": 8.769}, "sites": [["La", "2c", 0.25, 0.25, 0.3526], ["Ta", "2a", 0.75, 0.25, 0], ["Sn", "2c", 0.25, 0.25, 0.7728]], "relaxed_in": "r²SCAN", "starting_structure": "a guess, made by putting other elements into a known structure and scaling its cell"}, "values": {"unscreened_plasma_energy_of_free_electrons_eV": 3.14, "least_unscreened_plasma_energy_over_polarisations_eV": 1.57, "polarisation_of_plasmon_and_onset": "across c", "lowest_plasmon_eV": 14.35, "interband_onset_eV": null, "reflectance_percent": {"450 nm": 47, "550 nm": 50, "633 nm": 51, "650 nm": 51}, "permittivity_at_633_nm": {"ε1": 6.2, "ε2": 21}, "interband_ε2": {"0.5 eV": 19, "0.75 eV": 14, "1 eV": 16, "1.25 eV": 17, "1.5 eV": 20, "2 eV": 21, "3 eV": 14, "5 eV": 8.8}, "colour_CIELAB": {"L*": 76, "a*": -1, "b*": 3, "C*": 3}, "sunlight_absorbed_by_an_opaque_piece_percent": 51, "daylight_through_a_10_nm_film_percent": 23, "width_of_hyperbolic_range_eV": 0.0, "absorption_of_a_small_sphere_in_water_um2_per_um3": {"400 to 700 nm": 14, "700 to 1350 nm": 4.5}, "mean_interband_ε2_from_800_to_2500_nm": 17}, "ground_state": {"method": "r²SCAN", "program": "dft", "energy_above_hull_meV_per_atom": 224, "magnetic_order": "ferromagnetic"}, "notes_on_the_results": {"notes": ["The free electrons' plasma energy is 3.14 eV (3.7 across c and 1.6 along c). The plasmon is given for light polarised across c, where the crystal conducts best. That polarisation's ε₁ first rises through zero at 0.79 eV, but with an ε₂ of 17 that is too damped to count as a plasmon. The lowest zero that is sharp, or has little loss, is the plasmon at 14.35 eV.", "Up to 8 eV, the mean ε₂ of the transitions between bands has a local peak of 22 at 1.8 eV. For light polarised across c, the ε₂ of the transitions between bands is already over 1 at 0.3 eV, the lowest energy that is looked at, so no onset is given. A clear window, in which it stays under 1 just above the plasmon, is looked for only where the plasmon lies under 5 eV.", "At 633 nm, depending on the polarisation, it reflects 52% across c and 48% along c, a contrast of 4 points.", "Between 0.5 and 5 eV, a small sphere of it in water absorbs with its most prominent peak at 4.52 eV, where its cross-section for each volume is 53 μm² per μm³ and ε is −0.42 + 6.9i for the polarisation that absorbs most. The sphere's plasmon needs ε₁ near −3.5 and a small ε₂.", "From 3.15 eV to 4.56 eV, ε₁ is negative for one polarisation and positive for another, and that is the widest of several such stretches. But to count as hyperbolic it has to be larger in size than ε₂ in both, and no such range is 0.05 eV wide. Within that stretch it comes nearest at 3.84 eV, where ε is −2.2 + 10i across c and 2.7 + 8.5i along c."]}, "run_times": {"this_property": ["r²SCAN single point with independent-particle optics (6 atoms, 512 k-points, 119 bands, k·p interpolation between the k-points, spin-polarised): 1.8 min on 4 vCPUs (Intel Xeon)."]}}